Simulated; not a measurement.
{"series": "dissociative adsorption, as the site changes (reaction: H₂O(g) → OH* + H*; crystal: Si; face: (001)-2×1; cover of the other sites: none; site's atoms: Si and Ge)", "what_changes": "the site", "about": "These values are gathered from the members' own records, and the series may have further members that aren't given here. A pair of members is compared in the methods that have both. The methods disagree on it if two put it in opposite orders, each by more than any stated margin, and it's otherwise too close to tell if one is within that margin. Signs are counted likewise. A percentage is null where the mean size is within the margin. Agreement between methods doesn't show that they're right.", "quantities": [{"quantity": "the barrier from the lowest earlier minimum on the surface to the saddle, in eV", "methods_and_checks": ["Plane-wave PAW DFT on slabs in the DFT code, with no zero-point terms. A learned potential proposed the structures, r²SCAN+rVV10 converged them, and any other method is a single point on those. This sort of step missed our check against measurements. Against 3 measured activation energies of hydrides' and HCl's sticking on Si(001) and Ge(001), with zero-point terms added and the lowest of our mechanisms for each, r²SCAN+rVV10 was off by 0.33 eV on average (98% of their mean size), and too low in each. On the same structures the error was 0.26 eV (77%) in HSE06-D3(BJ), 0.21 eV (62%) in rev-vdW-DF2, 0.19 eV (57%) in RPBE. An apparent activation energy of sticking is only a rough measure of the saddle's energy from the gas. RPBE has no dispersion term, so can put a state that dispersion binds, as it does a large adsorbed molecule, far too high. The methods' agreement is therefore also counted without it."], "members": [{"member": "at neighbouring atoms of two dimers in one row (bare Si and bare Ge)", "note": "Its own record lists a doubt.", "r²SCAN+rVV10": 0.48, "HSE06-D3(BJ)": 0.63, "rev-vdW-DF2": 0.49, "RPBE": 0.57}, {"member": "at the two atoms of one dimer (bare Si and bare Ge)", "r²SCAN+rVV10": 0.53, "HSE06-D3(BJ)": 0.67, "rev-vdW-DF2": 0.55, "RPBE": 0.61}], "agreement": {"margin": 0.03, "all methods but RPBE": {"on_each_member's_sign": {"agree": 2, "disagree": 0}, "on_each_pair's_order": {"agree": 1, "disagree": 0}}, "all methods": {"on_each_member's_sign": {"agree": 2, "disagree": 0}, "on_each_pair's_order": {"agree": 1, "disagree": 0}}, "HSE06-D3(BJ) against r²SCAN+rVV10": {"on_each_member's_sign": {"agree": 2, "disagree": 0}, "on_each_pair's_order": {"agree": 1, "disagree": 0}, "mean_difference": 0.145, "mean_absolute_difference_as_percent_of_the_mean_size": 28.7, "mean_absolute_difference_in_changes_between_members_as_percent_of_their_mean_size": 20.0}, "rev-vdW-DF2 against r²SCAN+rVV10": {"on_each_member's_sign": {"agree": 2, "disagree": 0}, "on_each_pair's_order": {"agree": 1, "disagree": 0}, "mean_difference": 0.015, "mean_absolute_difference_as_percent_of_the_mean_size": 3.0, "mean_absolute_difference_in_changes_between_members_as_percent_of_their_mean_size": 20.0}, "RPBE against r²SCAN+rVV10": {"on_each_member's_sign": {"agree": 2, "disagree": 0}, "on_each_pair's_order": {"agree": 1, "disagree": 0}, "mean_difference": 0.085, "mean_absolute_difference_as_percent_of_the_mean_size": 16.8, "mean_absolute_difference_in_changes_between_members_as_percent_of_their_mean_size": 20.0}}}, {"quantity": "the largest rise on the whole way from the reactants to the products, any desorption included, in eV", "methods_and_checks": ["Plane-wave PAW DFT on slabs in the DFT code, with no zero-point terms. A learned potential proposed the structures, r²SCAN+rVV10 converged them, and any other method is a single point on those. This sort of step missed our check against measurements. Against 3 measured activation energies of hydrides' and HCl's sticking on Si(001) and Ge(001), with zero-point terms added and the lowest of our mechanisms for each, r²SCAN+rVV10 was off by 0.33 eV on average (98% of their mean size), and too low in each. On the same structures the error was 0.26 eV (77%) in HSE06-D3(BJ), 0.21 eV (62%) in rev-vdW-DF2, 0.19 eV (57%) in RPBE. An apparent activation energy of sticking is only a rough measure of the saddle's energy from the gas. RPBE has no dispersion term, so can put a state that dispersion binds, as it does a large adsorbed molecule, far too high. The methods' agreement is therefore also counted without it."], "members": [{"member": "at neighbouring atoms of two dimers in one row (bare Si and bare Ge)", "note": "Its own record lists a doubt.", "r²SCAN+rVV10": 0.48, "HSE06-D3(BJ)": 0.63, "rev-vdW-DF2": 0.49, "RPBE": 0.57}, {"member": "at the two atoms of one dimer (bare Si and bare Ge)", "r²SCAN+rVV10": 0.53, "HSE06-D3(BJ)": 0.67, "rev-vdW-DF2": 0.55, "RPBE": 0.61}], "agreement": {"margin": 0.03, "all methods but RPBE": {"on_each_member's_sign": {"agree": 2, "disagree": 0}, "on_each_pair's_order": {"agree": 1, "disagree": 0}}, "all methods": {"on_each_member's_sign": {"agree": 2, "disagree": 0}, "on_each_pair's_order": {"agree": 1, "disagree": 0}}, "HSE06-D3(BJ) against r²SCAN+rVV10": {"on_each_member's_sign": {"agree": 2, "disagree": 0}, "on_each_pair's_order": {"agree": 1, "disagree": 0}, "mean_difference": 0.145, "mean_absolute_difference_as_percent_of_the_mean_size": 28.7, "mean_absolute_difference_in_changes_between_members_as_percent_of_their_mean_size": 20.0}, "rev-vdW-DF2 against r²SCAN+rVV10": {"on_each_member's_sign": {"agree": 2, "disagree": 0}, "on_each_pair's_order": {"agree": 1, "disagree": 0}, "mean_difference": 0.015, "mean_absolute_difference_as_percent_of_the_mean_size": 3.0, "mean_absolute_difference_in_changes_between_members_as_percent_of_their_mean_size": 20.0}, "RPBE against r²SCAN+rVV10": {"on_each_member's_sign": {"agree": 2, "disagree": 0}, "on_each_pair's_order": {"agree": 1, "disagree": 0}, "mean_difference": 0.085, "mean_absolute_difference_as_percent_of_the_mean_size": 16.8, "mean_absolute_difference_in_changes_between_members_as_percent_of_their_mean_size": 20.0}}}, {"quantity": "the saddle's energy from the gas, in eV", "methods_and_checks": ["Plane-wave PAW DFT on slabs in the DFT code, with no zero-point terms. A learned potential proposed the structures, r²SCAN+rVV10 converged them, and any other method is a single point on those. This sort of step missed our check against measurements. Against 3 measured activation energies of hydrides' and HCl's sticking on Si(001) and Ge(001), with zero-point terms added and the lowest of our mechanisms for each, r²SCAN+rVV10 was off by 0.33 eV on average (98% of their mean size), and too low in each. On the same structures the error was 0.26 eV (77%) in HSE06-D3(BJ), 0.21 eV (62%) in rev-vdW-DF2, 0.19 eV (57%) in RPBE. An apparent activation energy of sticking is only a rough measure of the saddle's energy from the gas. RPBE has no dispersion term, so can put a state that dispersion binds, as it does a large adsorbed molecule, far too high. The methods' agreement is therefore also counted without it."], "members": [{"member": "at neighbouring atoms of two dimers in one row (bare Si and bare Ge)", "note": "Its own record lists a doubt.", "r²SCAN+rVV10": -0.47, "HSE06-D3(BJ)": -0.25, "rev-vdW-DF2": -0.31, "RPBE": 0.13}, {"member": "at the two atoms of one dimer (bare Si and bare Ge)", "r²SCAN+rVV10": -0.42, "HSE06-D3(BJ)": -0.22, "rev-vdW-DF2": -0.23, "RPBE": 0.17}], "agreement": {"margin": 0.03, "all methods but RPBE": {"on_each_member's_sign": {"agree": 2, "disagree": 0}, "on_each_pair's_order": {"agree": 0, "disagree": 0, "too_close_to_tell": 1}}, "all methods": {"on_each_member's_sign": {"agree": 0, "disagree": 2}, "on_each_pair's_order": {"agree": 0, "disagree": 0, "too_close_to_tell": 1}}, "HSE06-D3(BJ) against r²SCAN+rVV10": {"on_each_member's_sign": {"agree": 2, "disagree": 0}, "on_each_pair's_order": {"agree": 0, "disagree": 0, "too_close_to_tell": 1}, "mean_difference": 0.21, "mean_absolute_difference_as_percent_of_the_mean_size": 47.2, "mean_absolute_difference_in_changes_between_members_as_percent_of_their_mean_size": 40.0}, "rev-vdW-DF2 against r²SCAN+rVV10": {"on_each_member's_sign": {"agree": 2, "disagree": 0}, "on_each_pair's_order": {"agree": 1, "disagree": 0}, "mean_difference": 0.175, "mean_absolute_difference_as_percent_of_the_mean_size": 39.3, "mean_absolute_difference_in_changes_between_members_as_percent_of_their_mean_size": 60.0}, "RPBE against r²SCAN+rVV10": {"on_each_member's_sign": {"agree": 0, "disagree": 2}, "on_each_pair's_order": {"agree": 1, "disagree": 0}, "mean_difference": 0.595, "mean_absolute_difference_as_percent_of_the_mean_size": 133.7, "mean_absolute_difference_in_changes_between_members_as_percent_of_their_mean_size": 20.0}}}, {"quantity": "the adsorption energy, in eV", "methods_and_checks": ["Plane-wave PAW DFT on slabs in the DFT code, with no zero-point terms. A learned potential proposed the structures, r²SCAN+rVV10 converged them, and any other method is a single point on those. This sort of step missed our check against measurements. Against 3 measured activation energies of hydrides' and HCl's sticking on Si(001) and Ge(001), with zero-point terms added and the lowest of our mechanisms for each, r²SCAN+rVV10 was off by 0.33 eV on average (98% of their mean size), and too low in each. On the same structures the error was 0.26 eV (77%) in HSE06-D3(BJ), 0.21 eV (62%) in rev-vdW-DF2, 0.19 eV (57%) in RPBE. An apparent activation energy of sticking is only a rough measure of the saddle's energy from the gas. RPBE has no dispersion term, so can put a state that dispersion binds, as it does a large adsorbed molecule, far too high. The methods' agreement is therefore also counted without it."], "members": [{"member": "at neighbouring atoms of two dimers in one row (bare Si and bare Ge)", "note": "Its own record lists a doubt.", "r²SCAN+rVV10": -0.95, "HSE06-D3(BJ)": -0.88, "rev-vdW-DF2": -0.8, "RPBE": -0.45}, {"member": "at the two atoms of one dimer (bare Si and bare Ge)", "r²SCAN+rVV10": -0.95, "HSE06-D3(BJ)": -0.88, "rev-vdW-DF2": -0.78, "RPBE": -0.43}], "agreement": {"margin": 0.03, "all methods but RPBE": {"on_each_member's_sign": {"agree": 2, "disagree": 0}, "on_each_pair's_order": {"agree": 0, "disagree": 0, "too_close_to_tell": 1}}, "all methods": {"on_each_member's_sign": {"agree": 2, "disagree": 0}, "on_each_pair's_order": {"agree": 0, "disagree": 0, "too_close_to_tell": 1}}, "HSE06-D3(BJ) against r²SCAN+rVV10": {"on_each_member's_sign": {"agree": 2, "disagree": 0}, "on_each_pair's_order": {"agree": 0, "disagree": 0, "too_close_to_tell": 1}, "mean_difference": 0.07, "mean_absolute_difference_as_percent_of_the_mean_size": 7.4, "mean_absolute_difference_in_changes_between_members_as_percent_of_their_mean_size": null}, "rev-vdW-DF2 against r²SCAN+rVV10": {"on_each_member's_sign": {"agree": 2, "disagree": 0}, "on_each_pair's_order": {"agree": 0, "disagree": 0, "too_close_to_tell": 1}, "mean_difference": 0.16, "mean_absolute_difference_as_percent_of_the_mean_size": 16.8, "mean_absolute_difference_in_changes_between_members_as_percent_of_their_mean_size": null}, "RPBE against r²SCAN+rVV10": {"on_each_member's_sign": {"agree": 2, "disagree": 0}, "on_each_pair's_order": {"agree": 0, "disagree": 0, "too_close_to_tell": 1}, "mean_difference": 0.51, "mean_absolute_difference_as_percent_of_the_mean_size": 53.7, "mean_absolute_difference_in_changes_between_members_as_percent_of_their_mean_size": null}}}, {"quantity": "the reaction energy, in eV", "methods_and_checks": ["Plane-wave PAW DFT on slabs in the DFT code, with no zero-point terms. A learned potential proposed the structures, r²SCAN+rVV10 converged them, and any other method is a single point on those. This sort of step missed our check against measurements. Against 3 measured activation energies of hydrides' and HCl's sticking on Si(001) and Ge(001), with zero-point terms added and the lowest of our mechanisms for each, r²SCAN+rVV10 was off by 0.33 eV on average (98% of their mean size), and too low in each. On the same structures the error was 0.26 eV (77%) in HSE06-D3(BJ), 0.21 eV (62%) in rev-vdW-DF2, 0.19 eV (57%) in RPBE. An apparent activation energy of sticking is only a rough measure of the saddle's energy from the gas. RPBE has no dispersion term, so can put a state that dispersion binds, as it does a large adsorbed molecule, far too high. The methods' agreement is therefore also counted without it."], "members": [{"member": "at neighbouring atoms of two dimers in one row (bare Si and bare Ge)", "note": "Its own record lists a doubt.", "r²SCAN+rVV10": -2.17, "HSE06-D3(BJ)": -1.94, "rev-vdW-DF2": -1.63, "RPBE": -1.29}, {"member": "at the two atoms of one dimer (bare Si and bare Ge)", "r²SCAN+rVV10": -2.29, "HSE06-D3(BJ)": -2.11, "rev-vdW-DF2": -1.93, "RPBE": -1.58}], "agreement": {"margin": 0.03, "all methods but RPBE": {"on_each_member's_sign": {"agree": 2, "disagree": 0}, "on_each_pair's_order": {"agree": 1, "disagree": 0}}, "all methods": {"on_each_member's_sign": {"agree": 2, "disagree": 0}, "on_each_pair's_order": {"agree": 1, "disagree": 0}}, "HSE06-D3(BJ) against r²SCAN+rVV10": {"on_each_member's_sign": {"agree": 2, "disagree": 0}, "on_each_pair's_order": {"agree": 1, "disagree": 0}, "mean_difference": 0.205, "mean_absolute_difference_as_percent_of_the_mean_size": 9.2, "mean_absolute_difference_in_changes_between_members_as_percent_of_their_mean_size": 41.7}, "rev-vdW-DF2 against r²SCAN+rVV10": {"on_each_member's_sign": {"agree": 2, "disagree": 0}, "on_each_pair's_order": {"agree": 1, "disagree": 0}, "mean_difference": 0.45, "mean_absolute_difference_as_percent_of_the_mean_size": 20.2, "mean_absolute_difference_in_changes_between_members_as_percent_of_their_mean_size": 150.0}, "RPBE against r²SCAN+rVV10": {"on_each_member's_sign": {"agree": 2, "disagree": 0}, "on_each_pair's_order": {"agree": 1, "disagree": 0}, "mean_difference": 0.795, "mean_absolute_difference_as_percent_of_the_mean_size": 35.7, "mean_absolute_difference_in_changes_between_members_as_percent_of_their_mean_size": 141.7}}}]}